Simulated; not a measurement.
{"formula": "CaSnO3", "space_group": "Pnma", "property": "point defect", "of": {"defect": "Li on Ca's site"}, "method": {"name": "r²SCAN supercell at one k-point, searched from several starting structures in PBEsol, corrected for its size, and set against HSE06's band edges", "program": "VASP 6.6.1, with our DFT code for the band edges and the permittivity, and pydefect 0.10.1 for the correction", "known_error": "Twenty-four acceptors' levels were 0.26 eV from measured ones on average, and mostly too deep, and localised holes were up to 0.8 eV too deep; formation energies were 0.5 eV off for Schottky and Frenkel pairs, nearly all in halides, and a like calculation of neutral oxygen vacancies was 0.8 eV off."}, "notes": ["Charges from +3 to −1 were calculated, in a supercell of 80 atoms whose images lie 11.0 Å apart. There, at one mean-value k-point, away from Γ, VASP relaxed 15 defect structures with PBEsol, and then, with r²SCAN, the best at each charge that the defect held. A relaxation stops, often at its first step in the second functional, once it is predicted to gain under 4 meV more in the first or 8 meV in the second, and that gain is counted. One that runs out of steps may have up to 50 meV left. The size correction (after Kumagai and Oba) uses a static permittivity of 14 to 21 by axis.", "The remaining notes are on the crystal's structure and ground state.", "The gap in r²SCAN is typically 20 to 30% too narrow, by our tests."], "caution": "Some of these results are doubtful; see the notes after them.", "values": {"host_band_gap_eV": 4.19, "stable_charges": null, "transition_levels": [{"charges": "+2/+1", "above_valence_band_eV": null, "below_conduction_band_eV": null}, {"charges": "+1/0", "above_valence_band_eV": null, "below_conduction_band_eV": null}, {"charges": "0/-1", "above_valence_band_eV": 1.2, "below_conduction_band_eV": 2.99, "kind": "hole localised at the defect"}], "formation_energy_with_fermi_level_at_valence_band_top_eV": {"+2": 1.25, "+1": null, "0": 2.01, "-1": 3.2}, "formation_energy_with_fermi_level_in_mid_gap_eV": 1.11, "growth_for_these_energies": {"favours_the_defect": "most", "chemical_potentials_from_elements_at_0_K_eV": {"Li": -2.83, "Ca": -5.79}, "in_equilibrium_with": ["O₂ gas at 1000 K and 1 bar", "solid SnO₂ from the Materials Project", "solid Li₂SnO₃"]}, "unpaired_electrons": {"+2": 1, "+1": 0, "0": 1, "-1": 0}, "capture_of_a_carrier": {"charge_before": 0, "captures": "electron", "zero_phonon_line_eV": 2.99, "relaxation_energy_eV": 1.11, "mean_phonon_energy_meV": 50, "huang_rhys_factor": 22.2, "classical_barrier_to_nonradiative_capture_eV": 0.8, "emission_peak_if_radiative_eV": 1.88, "emission_width_at_300_K_eV": 0.64}}, "structure": {"cell": {"a": 5.684, "b": 7.894, "c": 5.513}, "sites": [["Ca", "4c", 0.0533, 0.25, 0.4859], ["Sn", "4a", 0, 0, 0], ["O", "4c", 0.4614, 0.25, 0.6036], ["O", "8d", 0.2013, 0.5543, 0.6979]], "relaxed_in": "r²SCAN", "starting_structure": "a measured one from the Crystallography Open Database"}, "ground_state": {"method": "r²SCAN", "program": "our DFT code", "energy_above_hull_meV_per_atom": 0, "magnetic_order": "none"}, "notes_on_the_results": {"notes": ["Aligned by the mean electrostatic potential, HSE06's valence-band top lies 0.80 eV below r²SCAN's, and its conduction-band bottom 0.11 eV above r²SCAN's, whose gap is 3.27 eV with the supercell's settings. These values leave out spin–orbit coupling, which hardly changes the ground state's gap. Unless it is said below, a deep level stays put while those edges move, so its depth changes by that edge's shift.", "The charges' crossing (+2/−1) lies 0.65 eV above the valence-band top. At the level (0/−1) the hole is localised on a single O (one with 1 Ca and 2 Sn neighbours). Its energy is taken from the orbital that it empties, in the distorted cell with that orbital filled, since r²SCAN would spread it out, and moves with the valence-band top from r²SCAN to HSE06.", "At a charge of −1, it has 3 O at 2.03 Å, where Ca had 8 O at 2.32 to 2.80 Å (of which 5 O are now 3.08 to 3.34 Å away), and lies 0.7 Å off the site. At a charge of +2, with one unpaired electron and 79% of the atoms' spin on two O, it has 4 O at 1.93 to 2.91 Å, where Ca had 8 O at 2.32 to 2.80 Å (of which 4 O are now 2.95 to 3.28 Å away), and lies 0.6 Å off the site, and one O atom has moved 1.5 Å off its site. At a charge of 0 the defect has the localised hole. 80% of its orbital is on one O. The O's 2 bonds to Sn, of 2.03 Å, lengthen by 0.12 Å, and its bond to Ca, of 2.30 Å, lengthens by 0.11 Å.", "At a charge of 0 the defect can capture an electron from the conduction-band bottom, which frees 2.99 eV. The atoms then move, by 2.5 amu^½ Å in mass-weighted distance, and give 1.11 eV to phonons, so the emission peaks at 1.88 eV. Of that relaxation, 0.35 eV is the correction for the cell's size, mostly for the ions' polarisation beyond it. The motion and its forces are only those within the cell. By the forces that set off that motion, the phonons' mean energy is 50 meV, and so the Huang–Rhys factor is 22. That makes the band 0.55 eV wide at half its height in the cold, and 0.64 eV at 300 K. The two states' parabolas cross 0.80 eV up, which is the classical barrier to capture without light. Any error in HSE06's gap passes into these energies. Stiff modes rule the phonons' mean energy, so the Huang–Rhys factor is a lower bound. In our tests in GaN, this method's emission peaks were 0.15 to 0.9 eV too low.", "The closed shell at a charge of +1 came out unstable beside a stable open one, from whose structure it wasn't started. So a lower form or spin of it may have been missed, and its energy and levels aren't settled. By this method a hole also traps itself in the perfect crystal, by 0.58 eV, so no more than the rest of its depth binds it to the defect.", "These numbers aren't settled, and are only for information. The charges that came out stable are +2, 0 and −1. With the Fermi level at the valence-band top, the formation energy came out at 2.12 eV at a charge of +1. Counted from the valence-band top, the runs put the level (+2/0) at 0.38 eV.", "O₂ is taken as no richer than at 1000 K and 1 bar, and all else is at 0 K. With the Fermi level less than 0.98 eV below the conduction-band bottom its energy is below zero, so it would form until it had pushed the Fermi level back.", "Its structure at a charge of +1 isn't described here, and may differ by bonds that are broken or made. Only the nearest neighbours are listed, so longer bonds may be left out. HSE06 often makes so wide a gap too narrow, by a few tenths of an eV or, in the widest, by over 2 eV, so levels may lie further from one edge or both than is given, and one just inside the true gap may be missed. The edges' error also passes into the formation energies of charged states, and of those with a shallow or localised carrier."]}, "run_times": {"this_property": ["Our DFT code, r²SCAN single point (20 atoms, 36 k-points): 11 s on 4 vCPUs (AMD EPYC).", "Our DFT code, HSE06 single point with band energies (20 atoms, 24 k-points, bands at 3 k-points): 56 s on 16 vCPUs (AMD EPYC).", "Our DFT code, r²SCAN single point with band energies (20 atoms, 90 k-points, bands at 4 k-points): 15 s on 4 vCPUs (AMD EPYC).", "Our DFT code, r²SCAN DFPT Γ-point phonons, permittivity and Born charges with their ground state (20 atoms, 36 k-points, further k-points of its own for the field's response): 36 s on 16 vCPUs (AMD EPYC).", "pydefect, finite-size charge corrections, 27 runs: 2 to 3 s each on 4 vCPUs (AMD EPYC), summing to 64 s.", "Its runs, timed or not, include those on the perfect crystal, and any on an element, but not those behind its hull of competing phases."]}}